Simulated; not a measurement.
{"formula": "SrPdCuAl", "space_group": "R3m", "property": "plasma frequency and Fermi velocity", "method": {"name": "r²SCAN", "program": "The DFT code and BoltzTraP2 26.3.1", "known_error": "In our tests on 28 metals, its plasma frequencies missed the measured ones by 13% in the median and were mostly too high, most of all in the magnets Fe and FeSn, at 1.7 and 2.6 times the measured."}, "notes": ["BoltzTraP2 interpolated the bands from 638 irreducible k-points. The sums over the Fermi surface are at 300 K, without spin–orbit coupling. The plasma frequency is Drude's, unscreened. All electrons are taken to have one mean free path λ, which isn't calculated. Correlations that make electrons heavier are left out."], "values": {"plasma_frequency_eV": 5.95, "rms_fermi_velocity_1e5_m_per_s": 7.94, "resistivity_times_mean_free_path_1e-16_ohm_m2": 11.9, "lowest_plasma_frequency_eV": 2.98, "highest_plasma_frequency_eV": 6.98, "resistivity_times_mean_free_path_along_best_axis_1e-16_ohm_m2": 8.94, "resistivity_times_mean_free_path_along_worst_axis_1e-16_ohm_m2": 35.8}, "structure": {"cell": {"a": 4.34, "c": 16.083}, "sites": [["Sr", "3a", 0, 0, 0], ["Pd", "3a", 0, 0, 0.1923], ["Cu", "3a", 0, 0, 0.8103], ["Al", "3a", 0, 0, 0.5045]], "relaxed_in": "r²SCAN", "starting_structure": "a calculated one from the Alexandria database"}, "ground_state": {"method": "r²SCAN", "program": "dft", "energy_above_hull_meV_per_atom": 9, "magnetic_order": "none"}, "notes_on_the_results": {"notes": ["The plasma frequency is 6.98 eV in the ab plane and 2.98 along c, with a root mean square of 5.95. On their own k-mesh, these sums have 0.47 states per eV and atom at the Fermi level.", "The resistivity times λ is 8.94 × 10⁻¹⁶ Ω m² in the ab plane and 35.8 along c, with a harmonic mean of 11.9."]}, "run_times": {"this_property": ["r²SCAN single point with band energies, 4 runs (4 atoms, 675 k-points): from 13 s (bands at 101 k-points) to 27 s (bands at 320 k-points) on 4 vCPUs (AMD EPYC), summing to 83 s.", "r²SCAN single point with band energies (4 atoms, 675 k-points, bands at 638 k-points): 10 s on 16 vCPUs (AMD EPYC).", "BoltzTraP2, band interpolation and Boltzmann transport, 3 runs (4 atoms, 2 bands): from 6 s (101 irreducible k-points) to 12 s (638 irreducible k-points) on 4 vCPUs (AMD EPYC), summing to 24 s.", "Together these used 9.8 vCPU-minutes."]}}